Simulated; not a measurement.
{"material": "amorphous HfSiO₄ on Si", "family": "amorphous insulators on silicon, germanium and other cubic channels", "design": {"channel": "Si", "host": "Hf", "guest": "Si", "share": 0.5, "nitrogen": 0}, "what": "one cell of amorphous HfSiO₄", "formula": "Hf18O72Si18", "method": "Quenched from the melt with the learned potential PET-MAD, which also gave the vibrations, and relaxed with its cell in r²SCAN (our DFT code). The gap with vibrations is from one snapshot, so its difference from the gap at rest is noisy. A gap is at Γ. It passes over one filled level for every 20 anions, and up to as many empty ones that are spread over fewer than ten atoms. The optical permittivity is from r²SCAN in VASP.", "check_against_measurements": {"summary": "This method failed its check, against internal photoemission from one group on 12 channels and photoemission from seven groups on silicon. Between channels, a change in the insulator's conduction edge over the channel's valence edge was 0.68 eV off (root mean square), where 0.5 was allowed and predicting no change gives 0.70. A change of insulator was 0.69 eV off for electrons, against 0.64, and 0.87 for holes, against 0.92. Without silica, both were about twice as far off as predicting no change. Against internal photoemission, the conduction edges of insulators other than silica lay 0.5 eV too low on silicon, on average, and 0.5 eV too high on germanium. Barriers for holes were 0.7 eV too high on average, and Al₂O₃'s and HfO₂'s on silicon 0.9 to 2.3 eV too high. Nine of the alloy channels weren't compared, SiGe among them. The channel's gap, which the barrier for electrons subtracts, is unchecked, as are the density, the permittivity and the bonds.", "properties": {}}, "caveats": ["By our own rule, a cell is partly crystallised if its cations' strongest Bragg peak is over half a perfect crystal's. Glassy ones have 0.15 to 0.4 of it, and some lie between.", "The hybrid's gaps of these glasses can miss those of real films by about 2 eV either way. Silica's is 9.9 eV against a measured 8.9 (Afanas'ev and Stesmans, 2000)."], "quench_ps": 13.8, "partly_crystallised": false, "density_g_cm3": 4.892, "optical_permittivity_zz": 2.785, "gap_ev": {"r2scan": 5.042, "hse06": 6.126, "dielectric_dependent_pbe0": 7.937, "dielectric_dependent_pbe0_with_vibrations": 7.618}, "cations": {"Hf": {"anions_around": 5.722, "median_bond_angstrom": 2.065}, "Si": {"anions_around": 4.0, "median_bond_angstrom": 1.621}}, "largest_force_left_ev_angstrom": 0.043, "structure_from_learned_potential": {"lattice_angstrom": [[11.863, 0.0, 0.0], [0.0, 11.863, 0.0], [0.0, 0.0, 11.863]], "sites_fractional": [["Hf", 0.7256, 0.6289, 0.033], ["O", 0.8948, 0.6852, 0.8234], ["O", 0.1808, 0.8261, 0.1526], ["Hf", 0.5882, 0.4806, 0.5177], ["O", 0.0187, 0.3391, 0.1037], ["O", 0.1242, 0.6575, 0.81], ["O", 0.6312, 0.0628, 0.7137], ["Si", 0.5769, 0.132, 0.1814], ["O", 0.3163, 0.248, 0.6745], ["O", 0.0701, 0.085, 0.1128], ["O", 0.7252, 0.5343, 0.8927], ["O", 0.9677, 0.4509, 0.9045], ["O", 0.4813, 0.5956, 0.4605], ["O", 0.5763, 0.8542, 0.6449], ["Si", 0.7203, 0.7651, 0.4079], ["Hf", 0.1179, 0.6565, 0.4175], ["Si", 0.9405, 0.8846, 0.3971], ["O", 0.3428, 0.5175, 0.1045], ["Hf", 0.3495, 0.5975, 0.5565], ["Si", 0.2655, 0.2069, 0.5564], ["O", 0.3135, 0.4925, 0.8642], ["Hf", 0.4134, 0.3586, 0.7597], ["Si", 0.5814, 0.1442, 0.8126], ["O", 0.1333, 0.5542, 0.0455], ["O", 0.2438, 0.7425, 0.3593], ["O", 0.4141, 0.4585, 0.6183], ["O", 0.1264, 0.3762, 0.2878], ["Si", 0.2248, 0.3883, 0.3845], ["O", 0.89, 0.9036, 0.8379], ["O", 0.7913, 0.8174, 0.6696], ["O", 0.1344, 0.3166, 0.9235], ["O", 0.1382, 0.1229, 0.3362], ["Hf", 0.3618, 0.1309, 0.9831], ["Hf", 0.505, 0.5686, 0.1599], ["O", 0.5202, 0.4983, 0.8117], ["Si", 0.1313, 0.7374, 0.7008], ["O", 0.4879, 0.1466, 0.0832], ["O", 0.289, 0.974, 0.9649], ["O", 0.5243, 0.3419, 0.4517], ["Si", 0.7655, 0.541, 0.2956], ["Hf", 0.0485, 0.9195, 0.128], ["O", 0.5527, 0.2679, 0.7647], ["Hf", 0.2622, 0.4007, 0.9979], ["Si", 0.87, 0.864, 0.9673], ["Si", 0.3655, 0.8605, 0.9774], ["Si", 0.0055, 0.3331, 0.9596], ["O", 0.7801, 0.6751, 0.3247], ["Hf", 0.4159, 0.6263, 0.8764], ["O", 0.1612, 0.1161, 0.5618], ["O", 0.3959, 0.9138, 0.346], ["Si", 0.123, 0.0469, 0.4502], ["Si", 0.6737, 0.7564, 0.6486], ["Hf", 0.3788, 0.8454, 0.6967], ["O", 0.3381, 0.3426, 0.3239], ["Si", 0.6493, 0.5361, 0.78], ["O", 0.2179, 0.8412, 0.7194], ["O", 0.9962, 0.9942, 0.4594], ["O", 0.3597, 0.1516, 0.47], ["O", 0.6884, 0.6964, 0.5265], ["O", 0.6829, 0.1404, 0.9045], ["O", 0.4031, 0.6962, 0.2174], ["O", 0.4533, 0.8888, 0.0755], ["O", 0.9126, 0.2352, 0.9475], ["O", 0.7034, 0.1656, 0.1477], ["O", 0.17, 0.6626, 0.5873], ["O", 0.8663, 0.9823, 0.039], ["O", 0.9594, 0.902, 0.263], ["O", 0.4676, 0.0893, 0.8631], ["O", 0.2617, 0.2417, 0.1022], ["O", 0.9008, 0.5909, 0.0714], ["Si", 0.5617, 0.9922, 0.6236], ["O", 0.5373, 0.6015, 0.998], ["O", 0.6058, 0.817, 0.3633], ["O", 0.4306, 0.8213, 0.8599], ["O", 0.206, 0.9375, 0.4495], ["O", 0.4259, 0.9962, 0.6363], ["O", 0.6342, 0.6721, 0.7467], ["O", 0.1078, 0.6102, 0.2536], ["O", 0.5647, 0.0108, 0.2443], ["O", 0.5949, 0.0317, 0.4984], ["O", 0.8091, 0.8682, 0.4289], ["O", 0.3608, 0.7888, 0.5309], ["O", 0.7628, 0.7867, 0.992], ["O", 0.8918, 0.4894, 0.2884], ["O", 0.5169, 0.2025, 0.2909], ["O", 0.6998, 0.4833, 0.3973], ["Hf", 0.4739, 0.0607, 0.395], ["Hf", 0.0082, 0.4991, 0.1731], ["O", 0.2046, 0.3142, 0.4953], ["O", 0.7, 0.5273, 0.1736], ["O", 0.5187, 0.4181, 0.2332], ["O", 0.2341, 0.5177, 0.4334], ["Hf", 0.2435, 0.6706, 0.1479], ["O", 0.3896, 0.6694, 0.71], ["Hf", 0.5175, 0.832, 0.2204], ["Hf", 0.0072, 0.6103, 0.9237], ["Si", 0.8987, 0.7989, 0.7491], ["Hf", 0.1273, 0.2158, 0.1949], ["O", 0.365, 0.2907, 0.9165], ["O", 0.3108, 0.7297, 0.9948], ["O", 0.9887, 0.8062, 0.0107], ["O", 0.0107, 0.7966, 0.6726], ["Hf", 0.7996, 0.1348, 0.0129], ["O", 0.6779, 0.4748, 0.6624], ["O", 0.613, 0.7151, 0.1546], ["Si", 0.4745, 0.3342, 0.3269], ["Si", 0.3027, 0.8482, 0.4226], ["O", 0.0019, 0.7675, 0.4318]]}, "structure_after_r2scan": {"lattice_angstrom": [[11.884, 0.168, -0.01], [0.168, 11.568, 0.012], [-0.01, 0.012, 12.029]], "sites_fractional": [["Hf", 0.7259, 0.6256, 0.029], ["O", 0.8953, 0.6864, 0.8197], ["O", 0.175, 0.8282, 0.149], ["Hf", 0.5951, 0.4775, 0.5184], ["O", 0.023, 0.3424, 0.1025], ["O", 0.1249, 0.6605, 0.8065], ["O", 0.6375, 0.0533, 0.7207], ["Si", 0.5823, 0.1348, 0.1836], ["O", 0.3139, 0.2445, 0.6738], ["O", 0.0613, 0.088, 0.1168], ["O", 0.7268, 0.5274, 0.8906], ["O", 0.971, 0.4561, 0.9043], ["O", 0.4862, 0.5982, 0.4696], ["O", 0.5718, 0.8501, 0.6427], ["Si", 0.717, 0.7656, 0.4053], ["Hf", 0.1207, 0.6601, 0.4162], ["Si", 0.9345, 0.889, 0.3948], ["O", 0.3466, 0.5134, 0.1019], ["Hf", 0.3514, 0.5975, 0.5587], ["Si", 0.2638, 0.2032, 0.5569], ["O", 0.3152, 0.489, 0.864], ["Hf", 0.4102, 0.3533, 0.7601], ["Si", 0.5872, 0.1358, 0.8196], ["O", 0.1352, 0.5574, 0.0457], ["O", 0.2483, 0.7424, 0.3598], ["O", 0.4133, 0.4547, 0.6206], ["O", 0.1297, 0.3793, 0.2877], ["Si", 0.227, 0.3878, 0.384], ["O", 0.8848, 0.9085, 0.8361], ["O", 0.7879, 0.8203, 0.6676], ["O", 0.1367, 0.3143, 0.9247], ["O", 0.1344, 0.1283, 0.338], ["Hf", 0.3691, 0.1237, 0.9891], ["Hf", 0.5058, 0.5682, 0.1545], ["O", 0.5224, 0.4937, 0.809], ["Si", 0.1304, 0.7427, 0.698], ["O", 0.4935, 0.1581, 0.0884], ["O", 0.2816, 0.9758, 0.9566], ["O", 0.5248, 0.3397, 0.456], ["Si", 0.764, 0.5359, 0.2925], ["Hf", 0.0379, 0.9205, 0.1257], ["O", 0.5504, 0.2596, 0.7678], ["Hf", 0.2637, 0.397, 0.9976], ["Si", 0.8676, 0.8619, 0.9618], ["Si", 0.3607, 0.8609, 0.9759], ["Si", 0.0082, 0.3352, 0.9604], ["O", 0.7766, 0.6731, 0.3217], ["Hf", 0.4176, 0.6237, 0.8743], ["O", 0.1566, 0.1167, 0.5613], ["O", 0.3924, 0.9185, 0.3452], ["Si", 0.1157, 0.051, 0.4495], ["Si", 0.6745, 0.7536, 0.6453], ["Hf", 0.3762, 0.8493, 0.699], ["O", 0.341, 0.3389, 0.325], ["Si", 0.6521, 0.5277, 0.7785], ["O", 0.2155, 0.8471, 0.7189], ["O", 0.9881, 0.0018, 0.455], ["O", 0.3587, 0.1433, 0.4723], ["O", 0.693, 0.6947, 0.5239], ["O", 0.6902, 0.1403, 0.909], ["O", 0.4033, 0.6971, 0.2141], ["O", 0.4423, 0.8998, 0.0756], ["O", 0.9144, 0.2383, 0.9506], ["O", 0.709, 0.1675, 0.1523], ["O", 0.1709, 0.6673, 0.5858], ["O", 0.8682, 0.9795, 0.039], ["O", 0.9549, 0.9027, 0.2619], ["O", 0.4806, 0.0771, 0.8769], ["O", 0.2628, 0.2362, 0.1039], ["O", 0.8993, 0.5921, 0.0698], ["Si", 0.5605, 0.993, 0.6304], ["O", 0.5394, 0.599, 0.9944], ["O", 0.5987, 0.8147, 0.3618], ["O", 0.4289, 0.8184, 0.8617], ["O", 0.1974, 0.9364, 0.4468], ["O", 0.4271, 0.0051, 0.6534], ["O", 0.6389, 0.6663, 0.7417], ["O", 0.1072, 0.6156, 0.2539], ["O", 0.5689, 0.0088, 0.2418], ["O", 0.5912, 0.0325, 0.5062], ["O", 0.8025, 0.8722, 0.423], ["O", 0.36, 0.7973, 0.5332], ["O", 0.7603, 0.7867, 0.9856], ["O", 0.8911, 0.4829, 0.2827], ["O", 0.5249, 0.2034, 0.2952], ["O", 0.7017, 0.4776, 0.3951], ["Hf", 0.4786, 0.0602, 0.3947], ["Hf", 0.0082, 0.5048, 0.1731], ["O", 0.2056, 0.3149, 0.4942], ["O", 0.6994, 0.5239, 0.171], ["O", 0.5203, 0.4248, 0.244], ["O", 0.2391, 0.5192, 0.4322], ["Hf", 0.2428, 0.6701, 0.1478], ["O", 0.3902, 0.6695, 0.7101], ["Hf", 0.5146, 0.8343, 0.2169], ["Hf", 0.0116, 0.6183, 0.9226], ["Si", 0.8958, 0.8032, 0.746], ["Hf", 0.1279, 0.2176, 0.1954], ["O", 0.3644, 0.2817, 0.9158], ["O", 0.3101, 0.7287, 0.9963], ["O", 0.9873, 0.7999, 0.0041], ["O", 0.0079, 0.8032, 0.6715], ["Hf", 0.804, 0.1392, 0.0177], ["O", 0.6814, 0.4633, 0.6629], ["O", 0.612, 0.7189, 0.1476], ["Si", 0.4768, 0.3358, 0.3322], ["Si", 0.302, 0.8519, 0.4226], ["O", 0.9989, 0.7702, 0.4333]]}, "run_times": ["r²SCAN and HSE06 on the channel's crystal in our DFT code (8 atoms): 26 s on 16 vCPUs (Intel Xeon).", "melt, quench and vibrations of the glass with PET-MAD, 6 runs (108 atoms): 848 to 2,033 s each on 4 vCPUs (AMD EPYC, Intel Xeon).", "r²SCAN relaxation of the glass in our DFT code, 6 runs (108 atoms): 125 to 521 s each on 16 vCPUs (AMD EPYC, Intel Xeon).", "levels of the glass in our DFT code, once with HSE06 and twice with dielectric-dependent PBE0, 6 runs (108 atoms): 339 to 556 s each on 16 vCPUs (AMD EPYC).", "melt and quench of the insulator on the channel with PET-MAD, 10 runs (224 atoms): 469 to 1,367 s each on 16 vCPUs (AMD EPYC, Intel Xeon).", "r²SCAN relaxation of the stack in our DFT code, 10 runs (224 atoms): 156 to 368 s each on 16 vCPUs (AMD EPYC, Intel Xeon)."]}